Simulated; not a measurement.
{"formula": "YMo2Ga2", "space_group": "I4/mmm", "property": "plasma frequency and Fermi velocity", "method": {"name": "r²SCAN", "program": "The DFT code and BoltzTraP2 26.3.1", "known_error": "In our tests on 28 metals, its plasma frequencies missed the measured ones by 13% in the median and were mostly too high, most of all in the magnets Fe and FeSn, at 1.7 and 2.6 times the measured."}, "notes": ["BoltzTraP2 interpolated the bands from 210 irreducible k-points. The sums over the Fermi surface are at 300 K, without spin–orbit coupling. The plasma frequency is Drude's, unscreened. All electrons are taken to have one mean free path λ, which isn't calculated. Correlations that make electrons heavier are left out."], "structure": {"cell": {"a": 3.874, "c": 12.084}, "sites": [["Y", "2a", 0, 0, 0], ["Mo", "4d", 0, 0.5, 0.25], ["Ga", "4e", 0, 0, 0.3982]], "relaxed_in": "r²SCAN", "starting_structure": "a calculated one from the Alexandria database"}, "values": {"plasma_frequency_eV": 4.44, "rms_fermi_velocity_1e5_m_per_s": 6.99, "resistivity_times_mean_free_path_1e-16_ohm_m2": 18.7, "lowest_plasma_frequency_eV": 2.97, "highest_plasma_frequency_eV": 5.01, "resistivity_times_mean_free_path_along_best_axis_1e-16_ohm_m2": 15.2, "resistivity_times_mean_free_path_along_worst_axis_1e-16_ohm_m2": 34.6}, "ground_state": {"method": "r²SCAN", "program": "dft", "energy_above_hull_meV_per_atom": 107, "magnetic_order": "none"}, "notes_on_the_results": {"notes": ["The plasma frequency is 5.01 eV in the ab plane and 2.97 along c, with a root mean square of 4.44. On their own k-mesh, these sums have 0.28 states per eV and atom at the Fermi level.", "The resistivity times λ is 15.2 × 10⁻¹⁶ Ω m² in the ab plane and 34.6 along c, with a harmonic mean of 18.7."]}, "run_times": {"this_property": ["r²SCAN single point with band energies, 3 runs (5 atoms, 512 k-points): from 9 s (bands at 87 k-points) to 22 s (bands at 320 k-points) on 4 vCPUs, summing to 43 s.", "BoltzTraP2, band interpolation and Boltzmann transport, 2 runs (5 atoms, 4 bands): 7 s (87 irreducible k-points) and 9 s (210 irreducible k-points) on 4 vCPUs (Intel Xeon).", "Together these used 3.9 vCPU-minutes."]}}